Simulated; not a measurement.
{"formula": "SrHgSnS4", "space_group": "Ama2", "property": "orbital make-up of the electronic states", "method": {"name": "r²SCAN+rVV10, with Löwdin's projections of the states", "program": "our DFT code", "known_error": "In our tests on 61 crystals, our DFT code and VASP agreed within 0.05 eV on a centre and 1 point on a share nine times in ten, but another choice of orbitals often changes a share by 10 to 60% of itself, and typically moves a centre by 0.1 eV, or by 0.3 for an early metal's d and 0.7 for a metal's p."}, "notes": ["Our DFT code projects the states on free atoms' orbitals, made orthogonal by Löwdin's method, and our own script averages over energy, so counts and shares are approximate.", "A shell's centre is the mean energy of the middle 80% of its filled states, over all its element's atoms, and its marks are the means around their 10% and 90% points. Its count includes its share of the bonds, so a formally empty shell has one too.", "Energies are from the valence-band top, and states are counted down to −17 eV. A shell may have gaps between its marks, so its centre is a mean and needn't be a level. Weight in a distant band can pull a mark far out, and the centre too.", "The shares of the highest filled and the lowest empty state are means over any states that are degenerate with them. Those within 0.3 eV can differ, since a flatter band nearby can outweigh that state.", "The rest of the states lies in shells that aren't named, such as most elements' outer s, or in no orbital, as between the atoms. At the lowest empty state it is so large that the named shells are a poor description. Most metals' empty p shells aren't projected on, so their neighbours' counts and shares take in part of that weight.", "The empty d shell of Sr is projected on for the shares, and not for the counts.", "The d shell of Sr is wide enough to take in part of the neighbours' states, so its weight in the filled states can be too high.", "These states are calculated without spin–orbit coupling, which would split Hg 5d and Sn 5p.", "The remaining notes are on the crystal's structure and ground state.", "The gap in r²SCAN+rVV10 is typically 20 to 30% too narrow, by our tests."], "structure": {"cell": {"a": 10.419, "b": 10.5, "c": 6.607}, "sites": [["Sr", "4a", 0, 0, 0], ["Hg", "4b", 0.25, 0.1732, 0.4568], ["Sn", "4b", 0.25, 0.2868, 0.9883], ["S", "4b", 0.25, 0.0866, 0.7988], ["S", "4b", 0.25, 0.4456, 0.7367], ["S", "8c", 0.0719, 0.2654, 0.2188]], "relaxed_in": "r²SCAN+rVV10", "starting_structure": "a calculated one, made by putting other elements into a structure from the Materials Project or the Crystallography Open Database and relaxing it with the learned potential PET-OMat"}, "values": {"filled_shells": {"Hg 5d": {"electrons_per_atom": 9.9, "centre_eV": -6.06, "lower_mark_eV": -6.6, "upper_mark_eV": -4.7}, "Sn 5s": {"electrons_per_atom": 1.2, "centre_eV": -8.3, "lower_mark_eV": -13.2, "upper_mark_eV": -5.2}, "Sn 5p": {"electrons_per_atom": 2.0, "centre_eV": null, "lower_mark_eV": null, "upper_mark_eV": -2.2}, "S 3p": {"electrons_per_atom": 4.9, "centre_eV": -2.02, "lower_mark_eV": -5.0, "upper_mark_eV": -0.5}}, "shares_within_0.3_eV_of_the_valence_band_top_percent": {"S 3p": 88, "Hg 5d": 7, "Sr 4d": 1, "Sn 5p": 1, "the rest": 3}, "shares_within_0.3_eV_of_the_conduction_band_bottom_percent": {"S 3p": 36, "Sn 5s": 16, "Sr 4d": 6, "Sn 5p": 4, "Hg 5d": 1, "the rest": 37}, "shares_of_the_highest_filled_state_percent": {"S 3p": 90, "Hg 5d": 7, "Sr 4d": 1, "Sn 5p": 1, "the rest": 2}, "shares_of_the_lowest_empty_state_percent": {"S 3p": 31, "Sn 5s": 12, "Hg 5d": 2, "Sn 5p": 1, "the rest": 55}}, "ground_state": {"method": "r²SCAN+rVV10", "program": "our DFT code", "energy_above_hull_meV_per_atom": 18, "magnetic_order": "none"}, "notes_on_the_results": {"notes": ["Part of Sn 5p lies far down, among the s bands, which pull its lower mark down to −12.2 eV, and can pull its centre too, which comes out at −5.96 eV, so neither is given as a value."]}, "run_times": {"this_property": ["Our DFT code, r²SCAN+rVV10 single point with density of states, 2 runs (14 atoms, 75 k-points, 600-point k-mesh for the density of states): 26 to 77 s each on 16 vCPUs.", "Of these, the runs added for the analysis of the shells (methods run: r²SCAN+rVV10) used 6.9 vCPU-minutes.", "Of these, the runs added for the analysis of the band edges (methods run: r²SCAN+rVV10) used 21 vCPU-minutes.", "A calculation may also rest on runs that weren't added for it."]}}